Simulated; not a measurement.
{"formula": "YPd2Sn", "space_group": "Fm-3m", "property": "surface energy and work function", "of": {"face": "(1 0 0)", "termination": "half a plane of Pd, with YSn at 1.69 Å beneath it as cut"}, "method": {"name": "r²SCAN on a slab", "program": "dft"}, "notes": ["The cut leaves half of one plane on each side, and a face that ends in a whole plane can have very different values.", "The cut breaks 17.5 Pd–Pd (3.38 Å), 17.5 Pd–Sn (2.92 Å), 17.5 Y–Pd (2.92 Å) and 8.8 Y–Sn (3.38 Å) bonds per nm², for the two new faces together.", "The slab is bare and stoichiometric. A learned potential (PET-OMat) chose its cut and starting positions, from which r²SCAN relaxed it.", "The values leave out spin–orbit coupling.", "The remaining notes are on the crystal's structure and ground state.", "A real form can lie above another if it is made at high pressure or temperature. DFT can also misrank two forms, as r²SCAN puts rutile above anatase, and hcp Co above bcc."], "caution": "Some of these results are doubtful; see the notes after them.", "structure": {"cell": {"a": 6.752}, "sites": [["Y", "4a", 0, 0, 0], ["Pd", "8c", 0.25, 0.25, 0.25], ["Sn", "4b", 0.5, 0.5, 0.5]], "relaxed_in": "r²SCAN", "starting_structure": "a measured one from the Crystallography Open Database", "slab": {"atoms": 40, "thickness_A": 16.9, "surface_cell": {"a": 4.77, "b": 9.55, "gamma": 90.0}}}, "values": {"surface_energy_J_per_m2": null, "work_function_eV": null}, "ground_state": {"method": "r²SCAN", "program": "dft", "energy_above_hull_meV_per_atom": 27, "magnetic_order": "none"}, "notes_on_the_results": {"notes": ["More than 3.5 Å below the face, neighbouring atoms move 0.5 Å against each other as the slab relaxes, so it may no longer be a piece of this crystal. So its figures are unreliable, and none is given as a value.", "The remaining notes are on the crystal's structure and ground state.", "The crystal lies 27 meV per atom above another structure of this formula, one built by analogy with a form of YPt₂Sn, in space group P6_3/mmc."], "on_the_method": {"known_error": "None applies, since it gives no value."}}, "run_times": {"this_property": ["The learned potential PET-OMat, first guess at the structure, which DFT may not use (4 atoms): 8 s on 4 vCPUs (Intel Xeon).", "The learned potential PET-OMat, screening and relaxations of candidate slabs, 3 runs (at most 112 atoms): from 32 s (1 face) to 75 s (8 faces) on 16 vCPUs, summing to 2.4 min.", "r²SCAN relaxation in a fixed cell, 6 runs (cell with vacuum): from 20 s (20 atoms, 64 k-points, 4 steps) to 92 s (40 atoms, 32 k-points, 7 steps) on 16 vCPUs (AMD EPYC), summing to 4.7 min.", "r²SCAN single point, 6 runs: from 32 s (4 atoms, 2,448 k-points) to 5.0 min (28 atoms, 96 k-points, cell with vacuum) on 4 vCPUs, summing to 9.8 min.", "r²SCAN single point, 5 runs (cell with vacuum): from 22 s (16 atoms, 144 k-points) to 74 s (40 atoms, 72 k-points) on 16 vCPUs (AMD EPYC), summing to 3.7 min.", "Together these used 3.5 vCPU-hours.", "These runs were for 6 cuts of its faces together."]}}